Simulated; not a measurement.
{"formula": "BaPd2SnP", "space_group": "P4/nmm", "property": "plasma frequency and Fermi velocity", "method": {"name": "r²SCAN", "program": "The DFT code and BoltzTraP2 26.3.1", "known_error": "In our tests on 28 metals, its plasma frequencies missed the measured ones by 13% in the median and were mostly too high, most of all in the magnets Fe and FeSn, at 1.7 and 2.6 times the measured."}, "notes": ["BoltzTraP2 interpolated the bands from 654 irreducible k-points. The sums over the Fermi surface are at 300 K, without spin–orbit coupling. The plasma frequency is Drude's, unscreened. All electrons are taken to have one mean free path λ, which isn't calculated. Correlations that make electrons heavier are left out."], "values": {"plasma_frequency_eV": 4.5, "rms_fermi_velocity_1e5_m_per_s": 5.57, "resistivity_times_mean_free_path_1e-16_ohm_m2": 14.1, "lowest_plasma_frequency_eV": 3.47, "highest_plasma_frequency_eV": 4.94, "resistivity_times_mean_free_path_along_best_axis_1e-16_ohm_m2": 11.9, "resistivity_times_mean_free_path_along_worst_axis_1e-16_ohm_m2": 22.5}, "structure": {"origin_choice": 2, "cell": {"a": 4.49, "c": 10.657}, "sites": [["Ba", "2c", 0.25, 0.25, 0.2295], ["Pd", "2a", 0.75, 0.25, 0], ["Pd", "2c", 0.25, 0.25, 0.6542], ["Sn", "2b", 0.75, 0.25, 0.5], ["P", "2c", 0.25, 0.25, 0.887]], "relaxed_in": "r²SCAN", "starting_structure": "a calculated one from the Open Quantum Materials Database"}, "ground_state": {"method": "r²SCAN", "program": "dft", "energy_above_hull_meV_per_atom": 80, "magnetic_order": "none"}, "notes_on_the_results": {"notes": ["The plasma frequency is 4.94 eV in the ab plane and 3.47 along c, with a root mean square of 4.50. On their own k-mesh, these sums have 0.54 states per eV and atom at the Fermi level.", "The resistivity times λ is 11.9 × 10⁻¹⁶ Ω m² in the ab plane and 22.5 along c, with a harmonic mean of 14.1."]}, "run_times": {"this_property": ["r²SCAN single point with band energies (10 atoms, 216 k-points, bands at 50 k-points): 28 s on 4 vCPUs (Intel Xeon).", "r²SCAN single point with band energies, 6 runs (10 atoms, 216 k-points): from 15 s (bands at 105 k-points) to 50 s (bands at 320 k-points) on 16 vCPUs (Intel Xeon), summing to 2.8 min.", "BoltzTraP2, band interpolation and Boltzmann transport, 4 runs (10 atoms): from 4 s (6 bands, 50 irreducible k-points) to 5 s (7 bands, 654 irreducible k-points) on 4 vCPUs (AMD EPYC), summing to 18 s.", "Together these used 47 vCPU-minutes."]}}